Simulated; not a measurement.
{"material": "amorphous Zr₅₀Ti₃₀Bi₂₀ oxide", "nominal_atomic_percent": {"Bi": 6.9, "O": 65.52, "Ti": 10.34, "Zr": 17.24}, "how_its_cells_were_made": "The learned potential PET-MAD-S 1.6 cooled 6 melts of about 98 atoms (starting temperature 3500 to 4300 K) at 78 to 95 K/ps, with its pressure corrected to DFT's, to 45% of their starting temperature, and then to 300 K in a few ps. VASP, in r²SCAN+rVV10 without spin, then relaxed each glass's atoms and volume at 0 K. Springs kept the hot anions from pairing. So fast a quench leaves more disorder than a real glass has, and the composition may really crystallise or unmix.", "cell": "Number 3 of 6. One cell's values scatter about the glass's.", "atoms_in_the_cell": {"Bi": 6, "O": 65, "Ti": 11, "Zr": 17}, "structure": {"method": "A learned potential's quench, last relaxed in r²SCAN+rVV10 by our DFT code.", "cubic_cell_side_angstrom": 10.712, "positions_angstrom": {"Bi": [[7.08, 0.68, 6.4], [4.83, 9.38, 8.64], [7.76, 6.92, 0.13], [10.31, 2.1, 0.72], [4.02, 8.22, 1.06], [9.6, 9.12, 8.56]], "O": [[5.14, 2.85, 1.07], [4.68, 8.53, 3.28], [1.66, 7.68, 8.58], [6.95, 10.27, 2.49], [1.42, 5.24, 9.16], [6.67, 7.26, 2.05], [3.9, 5.62, 3.97], [2.94, 10.38, 7.74], [0.3, 0.09, 9.17], [8.12, 4.28, 8.9], [7.98, 9.05, 9.87], [10.14, 4.34, 4.28], [7.75, 4.45, 3.24], [3.09, 9.58, 10.15], [4.59, 5.37, 6.47], [4.15, 5.57, 1.62], [2.21, 8.98, 2.27], [6.38, 5.05, 0.74], [7.68, 5.08, 5.93], [6.15, 6.53, 4.49], [5.04, 0.49, 4.43], [2.72, 2.93, 2.58], [1.76, 0.6, 4.01], [1.71, 6.57, 0.96], [6.64, 6.46, 7.78], [5.35, 0.61, 7.77], [1.95, 4.36, 4.54], [0.48, 10.23, 6.45], [10.27, 9.21, 3.25], [10.38, 2.13, 5.77], [8.87, 4.02, 0.74], [5.27, 3.47, 3.86], [6.05, 8.47, 5.73], [3.44, 1.76, 9.56], [0.29, 7.77, 5.77], [8.23, 9.9, 4.67], [8.59, 8.21, 6.73], [7.63, 1.73, 4.21], [10.71, 3.2, 9.33], [1.59, 1.81, 8.0], [4.22, 6.26, 9.69], [7.42, 1.8, 1.6], [0.72, 6.42, 3.24], [2.3, 6.46, 6.15], [9.39, 6.87, 1.53], [5.61, 9.46, 0.22], [0.55, 4.06, 1.77], [4.14, 0.66, 1.98], [1.67, 1.36, 0.44], [7.69, 2.7, 6.78], [2.9, 2.39, 5.57], [2.98, 8.88, 5.12], [0.3, 8.5, 0.25], [5.13, 3.0, 6.48], [8.95, 0.31, 7.65], [3.06, 3.87, 7.94], [2.87, 3.9, 0.16], [7.29, 1.39, 9.77], [9.23, 10.65, 1.1], [5.58, 3.83, 9.31], [9.83, 6.42, 9.54], [10.21, 1.86, 2.97], [10.32, 5.01, 6.94], [3.89, 7.83, 7.31], [8.54, 7.29, 4.33]], "Ti": [[9.54, 8.58, 4.97], [9.88, 4.74, 8.67], [0.6, 8.11, 2.03], [4.61, 4.77, 10.66], [10.67, 1.02, 7.25], [3.98, 3.94, 5.18], [1.92, 3.35, 9.27], [2.07, 0.3, 9.55], [3.38, 2.11, 1.06], [0.84, 6.96, 10.08], [7.3, 6.99, 6.23]], "Zr": [[9.57, 5.06, 2.36], [3.72, 1.8, 7.41], [7.3, 10.62, 0.36], [2.26, 5.03, 2.38], [8.92, 0.29, 3.04], [8.48, 3.45, 5.02], [3.09, 5.98, 8.0], [1.13, 2.43, 4.22], [6.47, 4.33, 7.48], [4.3, 7.23, 5.27], [5.86, 5.35, 2.87], [1.9, 8.74, 6.77], [0.59, 5.77, 5.3], [5.85, 1.66, 2.96], [6.71, 8.55, 3.67], [7.14, 3.16, 10.68], [3.38, 10.29, 3.67]]}}, "density": {"method": "The volume that VASP's r²SCAN+rVV10 gave after the learned potential's quench.", "known_error": "It was 4% from the measured density (root mean square) in 45 oxide glasses and dense films.", "g_per_cm3": 5.91}, "thermal_conductivity": {"method": "Calculated by the harmonic theory of Allen and Feldman, in r²SCAN+rVV10 without spin, by our plane-wave PAW DFT code. That relaxed the cell's atoms again at its volume, to 0.003 eV/Å, and found its force constants by perturbation theory, at 500 eV and Γ. They were interpolated to 4×4×4 wavevectors, with the long-ranged forces of the Born charges. A mode's diffusivity sums its couplings to the others by the heat flux, and we gave that sum's delta function a Gaussian's standard deviation of 1.1 meV, which is four spacings of the lower half of the modes. The modes have Bose–Einstein statistics, and the structure is frozen at every temperature. Anharmonicity, the long free paths of sound waves, any electrons' heat and a film's interfaces are left out.", "known_error": "It usually reads low, and it failed its check on films. For about 55 bulk oxide glasses at room temperature, it gave a median 0.8 of the measured value, and 0.65 to 1.1 for eight in ten. About a quarter of those were measured as diffusivities, which we multiplied by our own heat capacities. For 19 oxide and nitride films the median was 0.8 too, but that range was 0.5 to 1.6, and it predicted the changes between one laboratory's films no better than assuming none. In–Zn and In–Ga–Zn oxides read 0.45 to 0.75, and no oxide of Hf or Zr could be checked. Other temperatures are nearly unchecked, and the cold values can be much lower still, as Si₃N₄'s was at 100 K.", "at_300_k_w_per_m_k": 0.907, "along_x_y_and_z_at_300_k_w_per_m_k": [0.929, 0.888, 0.903], "by_temperature_w_per_m_k": {"100 K": 0.411, "150 K": 0.601, "200 K": 0.74, "250 K": 0.838, "300 K": 0.907, "400 K": 0.992, "500 K": 1.04, "600 K": 1.07}}, "dielectric_response": {"method": "Perturbation theory in r²SCAN+rVV10 by our DFT code, on a shifted 2×2×2 mesh, with the ions' part from the harmonic modes at Γ. One soft mode can dominate that part in a cell.", "known_error": "These weren't themselves checked against measurements. In 356 oxide cells both constants were a median 2% above those of a method in VASP, whose static constant erred by about 25% against measured oxides. That one was 1.6 to 1.8 times too high for five of nine films with much La or Zr, and only 0.4 to 0.6 of the four highest measured constants, those of Nb₂O₅, SrTa₂O₆, LaLuO₃ and a bismuth borate.", "electronic_dielectric_constant": 5.26, "static_dielectric_constant": 25.0, "mean_born_charges_e": {"Bi": 4.63, "O": -2.62, "Ti": 4.78, "Zr": 5.3}}, "run_times": ["r²SCAN+rVV10 relaxation, perturbation theory with a field and Allen–Feldman sums in our DFT code (99 atoms): 581 s on 16 vCPUs (AMD EPYC)."]}